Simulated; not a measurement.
{"formula": "ScRuP", "space_group": "P-62m", "property": "pair of antisites", "of": {"defect": "Ru and Sc on each other's sites", "charge": 0}, "method": {"name": "r²SCAN supercell, relaxed in a fixed cell", "program": "dft", "known_error": "It wasn't checked against measurement; in our tests larger cells changed it by up to 0.52 eV, and may change it by more where the two atoms aren't neighbours or leave their sites."}, "notes": ["Two nearby atoms of unlike elements, from among Ru and Sc, were exchanged in a supercell of 54 atoms that repeats every 9.8 Å, and all atoms were relaxed in the fixed cell."], "structure": {"cell": {"a": 6.54, "c": 3.618}, "sites": [["Sc", "3f", 0.41, 0, 0], ["Ru", "3g", 0.7569, 0, 0.5], ["P", "1a", 0, 0, 0], ["P", "2d", "1/3", "2/3", 0.5]], "relaxed_in": "r²SCAN", "starting_structure": "a calculated one from the Materials Project"}, "values": {"energy_to_exchange_two_nearby_atoms_eV": 3.15}, "ground_state": {"method": "r²SCAN", "program": "dft", "energy_above_hull_meV_per_atom": 0, "magnetic_order": "none"}, "notes_on_the_results": {"notes": ["The cheapest pair is Ru–Sc (2.90 Å), whose exchange takes 3.15 eV.", "The mean distance to the atoms that were nearest to each site goes from 2.47 to 2.59 Å with Sc on Ru's site (4 P) and from 2.82 to 2.83 Å with Ru on Sc's site (1 Sc, 5 Ru and 5 P, which end at 2.33 to 3.25 Å). Those atoms are each site's nearest before the swap, and needn't be so afterwards. The only distance that shortens by 0.4 Å or more, to under 3.6 Å, is Ru–Sc, from 3.43 to 2.84 Å.", "The swap is set against the supercell relaxed without it, which lies 0.10 eV under the undistorted crystal. A learned potential (PET-OMat) gave DFT its first guesses. It also pushed the atoms around this pair to look for other minima, and the lowest that it reached in that way led DFT to the form that counts. Also relaxed: Ru–Sc (2.90 Å) from its first guess, 0.09 eV higher; Ru–Sc (2.95 Å), 0.30 eV higher. Part of that comparison is only on the relaxation's coarser k-points."]}, "run_times": {"this_property": ["The learned potential PET-OMat, relaxations of a supercell with an antisite pair (54 atoms, 2 defect positions): 29 s on 16 vCPUs (Intel Xeon).", "r²SCAN relaxation in a fixed cell, 4 runs (54 atoms, 3×3×3 k-mesh): from 46 s (7 steps) to 1.7 min (10 steps) on 16 vCPUs (AMD EPYC), summing to 5.0 min.", "r²SCAN single point, 10 runs: from 27 s (9 atoms, 1,050 k-points) to 3.8 min (54 atoms, 3×3×3 k-mesh, spin-polarised) on 16 vCPUs (AMD EPYC), summing to 20 min.", "r²SCAN single point (9 atoms, 162 k-points): 9 s on 4 vCPUs (AMD EPYC).", "Together these used 6.7 vCPU-hours.", "Its runs, timed or not, include those on the perfect crystal."]}}